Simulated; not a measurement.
{"formula": "InCrS2", "space_group": "Cm", "property": "relaxed structure and formation energy", "method": {"name": "r²SCAN", "program": "dft", "known_error": "On layered and molecular crystals in our tests, it missed measured formation enthalpies by 0.09 eV per atom on average, and without dispersion forces made volumes 4% too large. Its competing phases and elements may have used any of our builds. Put on one zero, their energies agreed within 0.13 meV per atom in nine of ten, but about one magnetic run in fifty ended in another state."}, "notes": ["A learned potential took the relaxation's first steps, and DFT finished it. No distortion of lower symmetry was looked for, except any that an order of spins or orbitals brings, so the crystal may be unstable against one.", "The hull is built from a list of measured and predicted phases of these elements, in the same method. Most of those were relaxed by a learned potential and then loosely by DFT, which in a few left the potential's cell as it was.", "In our tests the cohesive energies of 22 transition metals missed by 0.4 eV per atom on average, and a compound carries its elements' errors in proportion.", "A label such as In1 counts that element's sites, in the structure's order.", "Its gap is called direct or indirect in the zone of the magnetic cell, which is twice as large as the crystal's primitive cell and folds its bands.", "r²SCAN can choose the wrong magnetic order, or give one to a crystal that really has none."], "caution": "Some of these results are doubtful; see the notes after them.", "values": {"formation_energy_eV_per_atom": -0.798, "energy_above_hull_meV_per_atom": 32, "cohesive_energy_eV_per_atom": 3.75, "band_gap_eV": 1.0, "gap_is_direct": false, "least_direct_gap_eV": 1.4, "density_g_per_cm3": 4.43, "volume_Å3_per_atom": 21.66, "magnetic_order": "antiferromagnetic", "kind_of_order_is_decided_in_this_method": true, "net_moment_μB_per_formula_unit": 0.0, "dimensions_of_bonding": 2, "is_polar": true, "nearest_neighbours_Å": {"Cr–S": 2.4, "In–S": 2.73}, "neighbours": {"In1": "3 S (1 at 2.73 and 2 at 2.92 Å) and 4 In (2 at 3.54 and 2 at 3.60 Å)", "In2": "3 S (1 at 2.74 and 2 at 2.85 Å), 1 Cr at 3.36 Å and 4 In (2 at 3.54 and 2 at 3.60 Å)", "Cr1 and Cr2": "6 S at 2.40 to 2.44 Å [CrS₆ octahedron, angles 84 to 95°]", "S1 and S2": "3 Cr at 2.40 to 2.41 Å and 1 In at 2.73 to 2.74 Å", "S3": "3 Cr at 2.41 Å and 2 In at 2.92 Å", "S4": "3 Cr (1 at 2.42 and 2 at 2.44 Å) and 2 In at 2.85 Å"}, "shortest_distances_of_other_pairs_Å": {"Cr–Cr": 3.36}, "lowest_mixture_of_other_formulas": [{"formula": "Cr3S4", "space_group": "C2/m", "share_of_atoms": 0.583, "formation_energy_eV_per_atom": -1.019, "structure_is_from": "the Materials Project"}, {"formula": "InS", "space_group": "P6_3/mmc", "share_of_atoms": 0.333, "formation_energy_eV_per_atom": -0.707, "structure_is_by_analogy": true}, {"formula": "In", "share_of_atoms": 0.083}], "energy_above_that_mixture_meV_per_atom": 32}, "structure": {"cell": {"a": 16.501, "b": 3.536, "c": 5.983, "beta": 96.98}, "sites": [["In", "2a", 0, 0, 0], ["In", "2a", 0.4068, 0, 0.5114], ["Cr", "2a", 0.2019, 0, 0.4329], ["Cr", "2a", 0.7093, 0, 0.9579], ["S", "2a", 0.1309, 0, 0.7614], ["S", "2a", 0.2907, 0, 0.1429], ["S", "2a", 0.6199, 0, 0.2478], ["S", "2a", 0.7835, 0, 0.6324]], "relaxed_in": "r²SCAN", "before_relaxation": {"source": "a calculated one from the Alexandria database", "space_group": "R3m", "cell": {"a": 3.553, "c": 22.03}, "sites": [["In", "3a", 0, 0, 0], ["Cr", "3a", 0, 0, 0.1655], ["S", "3a", 0, 0, 0.5567], ["S", "3a", 0, 0, 0.7729]]}}, "notes_on_the_results": {"notes": ["The crystal's relaxation began in space group R3m with 4 atoms in the primitive cell, and didn't keep that symmetry.", "Through its 3 S, In1 shares edges with 3 Cr, and corners with 2 In (In–S–In 75°) and 3 Cr. Through its 3 S, In2 shares a face with 1 Cr, and corners with 2 In (In–S–In 77°) and 6 Cr. Through its 6 S, Cr1 shares a face with 1 In, edges with 1 In and 6 Cr, and corners with 5 In. Through its 6 S, Cr2 shares edges with 2 In and 6 Cr, and corners with 4 In.", "The strongest bonds, judged by their lengths, form layers, and the shortest contact between those is In–In at 3.60 Å.", "The formation energy is relative to tetragonal In, antiferromagnetic bcc Cr and orthorhombic S₈.", "The InS in the mixture lies 5 meV per atom below a measured form, which is in space group Pnnm (COD 1540925).", "Another structure of this formula, one built by analogy in space group R3m, lies 27 meV per atom above the crystal.", "Against the structure on which the magnetic orders were first compared, the lowest one's relaxation strains the crystal by up to 1.2% and shifts atoms by up to 0.80 Å.", "Without a U, the gap in r²SCAN of a compound with moments on an open d shell can be several times too narrow."]}, "run_times": {"relaxation_and_ground_state": ["The learned potential PET-OMat, first guess at the structure, which DFT may not use (4 atoms): 9 s on 4 vCPUs (AMD EPYC).", "r²SCAN single point, 14 runs: from 8 s (4 atoms, 722 k-points, light settings) to 19 s (4 atoms, 1,600 k-points, spin-polarised, light settings) on 4 vCPUs (AMD EPYC), summing to 3.0 min.", "r²SCAN single point, 10 runs (spin-polarised): from 8 s (8 atoms, 392 k-points, light settings) to 35 s (16 atoms, 400 k-points, light settings) on 16 vCPUs (AMD EPYC), summing to 3.1 min.", "r²SCAN relaxation, 2 runs (4 atoms, spin-polarised): 28 s (512 k-points, 9 steps) and 29 s (578 k-points, 7 steps) on 4 vCPUs (AMD EPYC).", "r²SCAN relaxation, 13 runs (spin-polarised): from 7 s (4 atoms, 578 k-points, 3 steps) to 2.0 min (16 atoms, 800 k-points, 2 steps) on 16 vCPUs (AMD EPYC), summing to 8.3 min.", "r²SCAN single point with band energies, 4 runs (16 atoms, 800 k-points, spin-polarised): from 66 s (bands at 30 k-points) to 80 s (bands at 79 k-points) on 16 vCPUs (AMD EPYC), summing to 4.9 min.", "Together these used 4.6 vCPU-hours."]}}